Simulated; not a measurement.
{"formula": "RuSbTe", "space_group": "P2_1/c", "property": "Seebeck coefficient against doping and temperature", "of": {"carriers": "holes"}, "method": {"name": "Boltzmann equation at a constant relaxation time, on HSE06's bands with spin–orbit coupling, as our own script fitted them to its levels and r²SCAN's", "program": "The DFT code and BoltzTraP2 26.3.1", "known_error": "In our tests on 16 doped crystals with gaps under 1 eV in r²SCAN, it missed 66 measured coefficients by 20 μV/K in the median, and nine in ten by under 70."}, "notes": ["BoltzTraP2 interpolated the bands from 399 k-points that symmetry leaves distinct, and misses further points near the edges by about 1 meV.", "Each mass is that of one parabolic band with as many holes and the same conductivity or Seebeck coefficient. Those are of the holes alone, and count the undoped crystal's own among them.", "The values without an axis are for grains of all orientations side by side. In so low a symmetry the axes are the conductivity's principal ones, which are found anew at each doping and temperature.", "While one sign of carrier conducts, the coefficient depends on how the relaxation time changes with energy, and not on its length. The second set of values has scattering in proportion to the density of states, which in doped crystals missed measurements by more, nearly always falling short, and sometimes had the wrong sign.", "Doping only moves the Fermi level in the static crystal's bands, which is crude at 10²¹ per cm³. Phonon drag and polarons are left out, and whether the crystal can be so doped or so heated isn't calculated."], "caution": "Some of these results are doubtful; see the notes after them.", "values": {"net_doping_per_cm3": [1e+18, 1e+19, 1e+20, 1e+21], "seebeck_coefficient_microvolt_per_K": {"300 K": [493, 299, 135, 64], "600 K": [618, 421, 238, 113], "900 K": [552, 498, 309, 149]}, "seebeck_coefficient_with_scattering_by_density_of_states_microvolt_per_K": {"300 K": [417, 224, 72, 6], "600 K": [525, 329, 147, 27], "900 K": [548, 396, 207, 56]}, "seebeck_coefficient_by_axis_microvolt_per_K": {"best conducting": {"300 K": [485, 292, 140, 62], "600 K": [623, 426, 241, 115], "900 K": [601, 503, 312, 152]}, "second": {"300 K": [501, 307, 132, 78], "600 K": [603, 406, 223, 126], "900 K": [515, 506, 320, 159]}, "third": {"300 K": [493, 298, 132, 46], "600 K": [628, 432, 250, 93], "900 K": [534, 484, 292, 131]}}, "conductivity_over_relaxation_time_1e18_per_ohm_m_s": {"300 K": [0.041, 0.41, 3.6, 27], "600 K": [0.033, 0.33, 3.1, 25], "900 K": [0.036, 0.27, 2.6, 22]}, "conductivity_over_relaxation_time_by_axis_1e18_per_ohm_m_s": {"best conducting": {"300 K": [0.045, 0.44, 4.0, 30], "600 K": [0.037, 0.37, 3.5, 29], "900 K": [0.04, 0.31, 3.0, 26]}, "second": {"300 K": [0.044, 0.44, 3.8, 28], "600 K": [0.033, 0.33, 3.1, 26], "900 K": [0.036, 0.26, 2.6, 23]}, "third": {"300 K": [0.035, 0.34, 2.9, 22], "600 K": [0.029, 0.28, 2.7, 20], "900 K": [0.032, 0.24, 2.3, 17]}}, "undoped_seebeck_coefficient_microvolt_per_K": {"600 K": 394, "900 K": 225}, "undoped_seebeck_coefficient_with_scattering_by_density_of_states_microvolt_per_K": {"600 K": 802, "900 K": 498}, "undoped_seebeck_coefficient_by_axis_microvolt_per_K": {"best conducting": {"600 K": 256, "900 K": 108}, "second": {"600 K": 563, "900 K": 377}, "third": {"600 K": 370, "900 K": 195}}, "undoped_conductivity_over_relaxation_time_1e18_per_ohm_m_s": {"600 K": 0.00037, "900 K": 0.021}, "undoped_conductivity_over_relaxation_time_by_axis_1e18_per_ohm_m_s": {"best conducting": {"600 K": 0.0004, "900 K": 0.022}, "second": {"600 K": 0.00038, "900 K": 0.021}, "third": {"600 K": 0.00034, "900 K": 0.019}}, "undoped_carriers_of_each_sign_per_cm3": {"600 K": 8100000000000000.0, "900 K": 5.1e+17}, "fermi_level_below_the_valence_band_top_eV": {"300 K": [-0.08, -0.02, 0.06, 0.24], "600 K": [-0.23, -0.11, 0.02, 0.21], "900 K": [-0.4, -0.24, -0.05, 0.18]}, "conductivity_mass_in_electron_masses": {"300 K": [0.68, 0.69, 0.79, 1.1], "600 K": [0.86, 0.86, 0.91, 1.1], "900 K": [1.0, 1.0, 1.1, 1.3]}, "seebeck_mass_in_electron_masses": {"300 K": [1.0, 1.0, 1.1, 2.2], "600 K": [1.3, 1.3, 1.4, 2.1], "900 K": [1.6, 1.6, 1.7, 2.0]}, "highest_power_factor_over_relaxation_time_1e10_W_per_m_K2_s": {"300 K": 11, "600 K": 32, "900 K": 49}, "doping_at_that_power_factor_per_cm3": {"300 K": 1e+21, "600 K": 1e+21, "900 K": 1e+21}, "seebeck_coefficient_at_that_power_factor_microvolt_per_K": {"300 K": 64, "600 K": 113, "900 K": 149}, "with_a_coefficient_of_at_least_100_microvolt_per_K": {"highest_power_factor_over_relaxation_time_1e10_W_per_m_K2_s": {"300 K": 6.6}, "doping_at_that_power_factor_per_cm3": {"300 K": 2e+20}, "seebeck_coefficient_at_that_power_factor_microvolt_per_K": {"300 K": 113}}, "gap_of_these_bands_eV": 1.05}, "structure": {"cell": {"a": 6.648, "b": 6.565, "c": 6.712, "beta": 113.97}, "sites": [["Ru", "4e", 0.2233, 0.0003, 0.2062], ["Sb", "4e", 0.3591, 0.1396, 0.618], ["Te", "4e", 0.1538, 0.635, 0.3201]], "relaxed_in": "r²SCAN", "starting_structure": "a calculated one from the Materials Project"}, "ground_state": {"method": "r²SCAN", "program": "dft", "energy_above_hull_meV_per_atom": 18, "magnetic_order": "none"}, "notes_on_the_results": {"notes": ["The bands are r²SCAN's, corrected by a fit to HSE06's own levels at 51 k-points. Near the edges the fit misses a point that is left out of it by about 9 meV, on average.", "The bands have a gap of 1.05 eV, against a gap of 0.69 eV in r²SCAN with spin–orbit coupling.", "Within 0.3 eV of their top, the valence bands have maxima at a point near k = (0.58, 0, −0.25) (2 valleys), at a point near k = (0.4, 0.5, −0.55) (2 valleys, 0.15 eV lower) and at a point near k = (0.42, 0.5, −0.57) (2 valleys, 0.21 eV lower). Here k is in the reciprocal axes of the conventional cell. Valleys with a barrier of under 15 meV between them count as one.", "The undoped crystal's own electrons and holes change the coefficient by 10 μV/K or more up to 10¹⁸ per cm³ at 900 K, and the second set's often at heavier doping and lower temperature too. Those values hang on the gap, and on giving electrons and holes the same relaxation time.", "The undoped values hang on the gap, and the coefficient above all on the assumption that electrons and holes have the same relaxation time. At 600 K they hold only for a perfect crystal, since a real one's defects can outnumber so few carriers. At 600 K the coefficient can be tens of μV/K off, since the sums count no state over 18 kT from the Fermi level. At 300 K the gap is too wide for the sums to give them.", "The highest power factor is sought among the dopings of 10¹⁷ to 10²¹ per cm³ that give the coefficient the carriers' own sign, and leave the Fermi level within 0.5 eV of the gap. At 300, 600 and 900 K it is still rising at one of those limits. At 300 K its coefficient is under 100 μV/K in size, so the carriers' own conduction of heat would leave a poor thermoelectric.", "The remaining notes are on the crystal's structure and ground state.", "The crystal lies 18 meV per atom above another structure of this formula, one from our own calculations in space group P2_1/c too but with its atoms arranged differently.", "Without spin–orbit coupling, a narrow gap in r²SCAN of a compound of Sb, Te, Hg or Tl can be too wide as well as too narrow."]}, "run_times": {"this_property": ["r²SCAN+SOC single point with band energies, 10 runs (12 atoms, 72 k-points): from 21 s (bands at 9 k-points) to 65 s (bands at 42 k-points) on 16 vCPUs (AMD EPYC), summing to 7.5 min.", "Gaussian-process model of a hybrid's correction to the bands, 4 runs: 3 to 4 s each on 4 vCPUs (AMD EPYC), summing to 13 s.", "HSE06+SOC single point with band energies, 6 runs (12 atoms, 20 k-points, light settings): from 1.8 min (bands at 6 k-points) to 3.6 min (bands at 9 k-points) on 32 vCPUs (AMD EPYC), summing to 15 min.", "BoltzTraP2, band interpolation and Boltzmann transport (12 atoms, 12 bands, 399 irreducible k-points): 7 s on 4 vCPUs (AMD EPYC).", "BoltzTraP2, band interpolation and search for valleys (12 atoms, 12 bands, 399 irreducible k-points): 5 s on 4 vCPUs (AMD EPYC).", "Together these used 10 vCPU-hours."]}}